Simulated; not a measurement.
{"formula": "Ga5As3Se3", "space_group": "Pmm2", "property": "point defect", "of": {"defect": "interstitial H"}, "method": {"name": "DD-RSH-CAM supercell at one k-point, with the atoms held where r²SCAN+rVV10 left them after a search in PBEsol, and corrected for its size", "program": "VASP 6.6.1, with our DFT code for the band gap and the permittivities, and pydefect 0.10.1 for the correction", "known_error": "Hydrogen's levels were 0.13 eV from measured ones on average in eight semiconductors."}, "notes": ["Charges from +1 to −1 were calculated, in a supercell of 55 atoms whose images lie 9.7 Å apart. There, at one mean-value k-point, away from Γ, VASP relaxed 13 defect structures with PBEsol, and then, with r²SCAN+rVV10, the best at each charge that the defect held. A relaxation stops, often at its first step in the second functional, once it is predicted to gain under 4 meV more in the first or 8 meV in the second, and that gain is counted. One that runs out of steps may have up to 50 meV left. The size correction (after Kumagai and Oba) uses a static permittivity of 11.1 to 12.8 by axis.", "Only its likeliest places were calculated, so a lower one may have been missed. Only the nearest neighbours are listed, so longer bonds may be left out."], "caution": "Some of these results are doubtful; see the notes after them.", "values": {"host_band_gap_eV": 1.69, "stable_charges": [1, -1], "further_charges_may_be_stable": true, "transition_levels": [{"charges": "+1/-1", "above_valence_band_eV": 1.59, "below_conduction_band_eV": 0.11}]}, "structure": {"cell": {"a": 3.932, "b": 11.768, "c": 5.62}, "sites": [["Ga", "1a", 0, 0, 0], ["Ga", "2g", 0, 0.3419, 0.0079], ["Ga", "2h", 0.5, 0.1695, 0.5033], ["As", "1c", 0.5, 0, 0.2541], ["As", "2g", 0, 0.1718, 0.7573], ["Se", "1b", 0, 0.5, 0.7553], ["Se", "2h", 0.5, 0.3454, 0.2768]], "relaxed_in": "r²SCAN+rVV10", "starting_structure": "a calculated one, made by putting other elements into a structure from the Materials Project or the Crystallography Open Database and relaxing it with the learned potential PET-OMat"}, "ground_state": {"method": "r²SCAN+rVV10", "program": "our DFT code", "energy_above_hull_meV_per_atom": 7, "magnetic_order": "none"}, "notes_on_the_results": {"notes": ["VASP then ran DD-RSH-CAM on three of the defect's structures and on the perfect cell, with the atoms held. Those are the states that were stable in r²SCAN or might become so, and the hybrid hasn't tested any other charge. The valence-band top is the perfect cell's highest level, moved by r²SCAN's step from its k-point to the true top, and the gap of 1.7 eV is DD-RSH-CAM's by our DFT code. DD-RSH-CAM's share of exact exchange falls from 100% at short range to 11% at long range, which is the inverse of the crystal's electronic permittivity, and is half way between at 0.4 Å.", "As the Fermi level rises through the gap, the defect's charge goes from +1 to −1. (+1/−1) lies 1.59 eV above the valence-band top and 0.11 eV below the conduction-band bottom. It takes more than one electron at once, but there the charge 0 lies 0.09 eV higher by a hydrogen-like estimate, so near that a negative U isn't shown.", "Counting from the valence-band top, the study from r²SCAN+rVV10's energies, in HSE06's gap of 1.5 eV, has (+1/−1) at 1.33 eV. That puts (+1/−1) 0.14 eV below HSE06's conduction-band bottom.", "At a charge of +1, it has 1 Se at 1.58 Å. At a charge of −1, it has 1 Ga at 1.63 Å.", "The level (+1/−1) lies so near the conduction-band bottom that the charge −1 may not be stable.", "The remaining notes are on the crystal's structure and ground state.", "At its size, the gap in r²SCAN+rVV10 is typically 20 to 40% too narrow, by our tests, and can be under half the real one."]}, "run_times": {"this_property": ["Our DFT code, r²SCAN DFPT permittivity and Born charges with their ground state (11 atoms, 100 k-points, further k-points of its own for the field's response): 2.4 min on 4 vCPUs (AMD EPYC 9R45).", "Our DFT code, RPA@r²SCAN dielectric matrix at one q-point with its ground state (11 atoms, 4 k-points, 1,085 empty bands, 150 eV screening cutoff): 90 s on 16 vCPUs (Intel Xeon).", "Our DFT code, DD-RSH-CAM single point (11 atoms, 64 k-points): 1.7 min on 16 vCPUs (Intel Xeon).", "Our DFT code, DD-RSH-CAM's screened stand-in single point with band energies (11 atoms, 64 k-points, bands at 1 k-point): 4.1 min on 16 vCPUs (Intel Xeon).", "Our DFT code, r²SCAN single point, 2 runs (11 atoms): 19 s (32 k-points) and 36 s (140 k-points) on 4 vCPUs (AMD EPYC).", "Our DFT code, r²SCAN single point with band energies (11 atoms, 100 k-points, bands at 118 k-points): 21 s on 16 vCPUs (AMD EPYC).", "Our DFT code, r²SCAN single point with band energies (11 atoms, 100 k-points, bands at 26 k-points): 25 s on 4 vCPUs (AMD EPYC).", "Our DFT code, HSE06 single point with band energies (11 atoms, 64 k-points, bands at 1 k-point): 3.2 min on 16 vCPUs (Intel Xeon).", "Our DFT code, r²SCAN single point with band energies (11 atoms, 72 k-points, bands at 4 k-points): 24 s on 4 vCPUs (Intel Xeon).", "Our DFT code, r²SCAN DFPT Γ-point phonons, permittivity and Born charges with their ground state (11 atoms, 100 k-points, further k-points of its own for the field's response): 3.0 min on 16 vCPUs (Intel Xeon).", "pydefect, finite-size charge corrections, 22 runs: 1 to 4 s each on 4 vCPUs, summing to 48 s.", "Its runs, timed or not, include those on the perfect crystal, and the semilocal search for the defect's structures."]}}